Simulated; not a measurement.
{"formula": "CaNiCuGa2", "space_group": "I-4m2", "property": "orbital make-up of the electronic states", "method": {"name": "r²SCAN, with Löwdin's projections of the states", "program": "our DFT code", "known_error": "In our tests on 61 crystals, our DFT code and VASP agreed within 0.05 eV on a centre and 1 point on a share nine times in ten, but another choice of orbitals often changes a share by 10 to 60% of itself, and typically moves a centre by 0.1 eV, or by 0.3 for an early metal's d and 0.7 for a metal's p."}, "notes": ["Our DFT code projects the states on free atoms' orbitals, made orthogonal by Löwdin's method, and our own script averages over energy, so counts and shares are approximate.", "A shell's centre is the mean energy of the middle 80% of its filled states, over all its element's atoms, and its marks are the means around their 10% and 90% points. Its count includes its share of the bonds, so a formally empty shell has one too.", "Energies are from the Fermi level, and states are counted down to −12 eV, or −17 for Ga 4s and Ga 4p. A shell may have gaps between its marks, so its centre is a mean and needn't be a level. Weight in a distant band can pull a mark far out, and the centre too.", "Densities of states are of both spins, and are converged to about 5%, except beside narrow peaks and in dips. Those at the Fermi level are averaged over about 0.1 eV, so beside a steep edge they take in its tail.", "The rest of the states lies in shells that aren't named, such as most elements' outer s, or in no orbital, as between the atoms. Most metals' empty p shells aren't projected on, so their neighbours' counts and shares take in part of that weight.", "The empty d shell of Ca is projected on for the shares, and not for the counts.", "The d shell of Ca is wide enough to take in part of the neighbours' states, so its weight at the Fermi level can be too high."], "structure": {"cell": {"a": 4.177, "c": 9.835}, "sites": [["Ca", "2a", 0, 0, 0], ["Ni", "2c", 0, 0.5, 0.25], ["Cu", "2d", 0, 0.5, 0.75], ["Ga", "4e", 0, 0, 0.3671]], "relaxed_in": "r²SCAN", "starting_structure": "a calculated one from the Alexandria database"}, "values": {"filled_shells": {"Ni 3d": {"electrons_per_atom": 8.9, "centre_eV": -1.74, "lower_mark_eV": -2.7, "upper_mark_eV": -0.8}, "Cu 3d": {"electrons_per_atom": 9.7, "centre_eV": -3.45, "lower_mark_eV": -4.1, "upper_mark_eV": -2.5}, "Ga 4s": {"electrons_per_atom": 1.4, "centre_eV": -6.61, "lower_mark_eV": -8.7, "upper_mark_eV": -2.0}, "Ga 4p": {"electrons_per_atom": 2.7, "centre_eV": -2.67, "lower_mark_eV": -6.0, "upper_mark_eV": -0.4}}, "states_at_the_fermi_level_per_eV_per_atom": 0.51, "mean_states_per_eV_per_atom_in_ranges_from_the_fermi_level": {"−1.5 to 0 eV": 0.7, "−0.3 to 0 eV": 0.5, "0 to 0.3 eV": 0.5, "0 to 1.5 eV": 0.41}, "shares_at_the_fermi_level_percent": {"Ga 4p": 41, "Ni 3d": 25, "Ca 3d": 17, "Ga 4s": 5, "Cu 3d": 4, "the rest": 8}, "states_at_the_fermi_level_per_eV_per_atom_of_its_element": {"Ca 3d": 0.42, "Ni 3d": 0.64, "Cu 3d": 0.11, "Ga 4s": 0.058, "Ga 4p": 0.52}}, "ground_state": {"method": "r²SCAN", "program": "our DFT code", "energy_above_hull_meV_per_atom": 59, "magnetic_order": "none"}, "notes_on_the_results": {"notes": ["Within 1.5 eV of the Fermi level the density of states, per eV and atom and averaged over about 0.1 eV, is highest (1.59) at −1.45 eV. It stays above half of that from −2.38 to −1.27 eV, which reaches beyond those 1.5 eV. Within 1.5 eV of the Fermi level it is lowest (0.25) at −1.05 eV."]}, "run_times": {"this_property": ["Our DFT code, r²SCAN single point with density of states, 2 runs (5 atoms, 9×9×9 k-mesh, 17×17×17 k-mesh for the density of states): 43 s each on 4 vCPUs (AMD EPYC).", "Of these, the runs added for the analysis of the shells (methods run: r²SCAN) used 2.9 vCPU-minutes.", "Of these, the runs added for the analysis of the Fermi level (methods run: r²SCAN) used 2.9 vCPU-minutes.", "A calculation may also rest on runs that weren't added for it."]}}